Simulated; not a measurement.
{"formula": "Y2ScTe2", "space_group": "P4/mbm", "property": "electric field gradients and quadrupole couplings", "method": {"name": "r²SCAN+rVV10", "program": "dft", "known_error": "In our tests on 74 crystals, none a known magnet or with a U, 83 quadrupole couplings lay typically 10% from the measured ones, but small ones can be far off, and in four salts with nearly degenerate d orbitals Fe's Mössbauer splittings were mostly 1.6 to 3 times too large."}, "notes": ["The gradients are for atoms at rest. Vzz is the tensor's principal value of largest size. A coupling is the size of eQVzz/h, for the isotope's tabulated quadrupole moment Q (Stone, IAEA, INDC(NDS)-0833, 2021).", "Spin–orbit coupling is left out, which can move the gradients at and beside Te. In our tests it moved some heavy elements' by next to nothing, and Bi's in Bi₂Se₃ by over half.", "The gradients are those of the magnetic state, whose order, uneven filling of the orbitals or slight distortion can give a site a gradient or an asymmetry that the structure's symmetry forbids. Where it makes a site's atoms differ, the largest is given. An NQR line leaves out the hyperfine field of that order, which would split it."], "caution": "Some of these results are doubtful; see the notes after them.", "values": {"sites": {"Y": {"Vzz_1e21_V_per_m2": -3.95, "asymmetry": 0.38}, "Sc": {"Vzz_1e21_V_per_m2": -3.95, "asymmetry": 0.0, "Vzz_axis": "along c", "isotope": "45Sc", "quadrupole_coupling_size_MHz": 21.0, "highest_NQR_line_MHz": 4.5}, "Te": {"Vzz_1e21_V_per_m2": 8.46, "asymmetry": 0.05}}}, "structure": {"cell": {"a": 8.076, "c": 4.042}, "sites": [["Y", "4g", 0.1526, 0.6526, 0], ["Sc", "2b", 0, 0, 0.5], ["Te", "4h", 0.3495, 0.8495, 0.5]], "relaxed_in": "r²SCAN+rVV10", "starting_structure": "a calculated one from the Alexandria database"}, "ground_state": {"method": "r²SCAN+rVV10", "program": "dft", "energy_above_hull_meV_per_atom": 111, "magnetic_order": "antiferromagnetic"}, "notes_on_the_results": {"notes": ["At Y and Te, a coarser mesh of k-points may change the gradient by up to a quarter, or by 0.04 × 10²¹ V/m² where it is small.", "The remaining notes are on the crystal's structure and ground state.", "Only some starts reach its moments, and DFT often gives such a metal moments that the real one lacks, so this one's may not be real."]}, "run_times": {"this_property": ["r²SCAN+rVV10 single point with electric field gradients, 2 runs (20 atoms, spin-polarised): 58 s (180 k-points) and 60 s (360 k-points) on 16 vCPUs (Intel Xeon)."]}}